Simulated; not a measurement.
{"formula": "Sr2Pd3PtAl4", "space_group": "P-4m2", "property": "relaxed structure and formation energy", "method": {"name": "r²SCAN", "program": "dft", "known_error": "On alloys and other crystals with few anions or none in our tests, it missed measured formation enthalpies by 0.05 eV per atom and volumes by 1.5% on average. Its competing phases and elements may have used any of our builds. Put on one zero, their energies agreed within 0.13 meV per atom in nine of ten, but about one magnetic run in fifty ended in another state."}, "notes": ["A learned potential took the relaxation's first steps, and DFT finished it. No distortion of lower symmetry was looked for, except any that an order of spins or orbitals brings, so the crystal may be unstable against one.", "The values with spin–orbit coupling rest on a further run, with no atom moved. All the others leave it out.", "The hull is built from a list of measured and predicted phases of these elements, in the same method. Most of those were relaxed by a learned potential and then loosely by DFT, which in a few left the potential's cell as it was.", "In our tests the cohesive energies of 22 transition metals missed by 0.4 eV per atom on average, and a compound carries its elements' errors in proportion.", "The states at the Fermi level are averaged over about 0.1 eV.", "A label such as Pd1 counts that element's sites, in the structure's order.", "Our list of phases has no other structure of this formula, so none was compared."], "structure": {"cell": {"a": 4.449, "c": 10.101}, "sites": [["Sr", "2g", 0, 0.5, 0.2431], ["Pd", "1a", 0, 0, 0], ["Pd", "2g", 0, 0.5, 0.6279], ["Pt", "1b", 0.5, 0.5, 0], ["Al", "1c", 0.5, 0.5, 0.5], ["Al", "1d", 0, 0, 0.5], ["Al", "2g", 0, 0.5, 0.8832]], "relaxed_in": "r²SCAN", "before_relaxation": {"source": "a calculated one from the Alexandria database", "space_group": "P-4m2", "cell": {"a": 4.448, "c": 10.268}, "sites": [["Sr", "2g", 0, 0.5, 0.2439], ["Pd", "1a", 0, 0, 0], ["Pd", "2g", 0, 0.5, 0.6286], ["Pt", "1b", 0.5, 0.5, 0], ["Al", "1c", 0.5, 0.5, 0.5], ["Al", "1d", 0, 0, 0.5], ["Al", "2g", 0, 0.5, 0.8815]]}}, "values": {"formation_energy_eV_per_atom": -0.833, "energy_above_hull_meV_per_atom": 37, "cohesive_energy_eV_per_atom": 4.43, "band_gap_eV": 0.0, "states_at_fermi_level_per_eV_per_atom": 0.49, "unenhanced_sommerfeld_coefficient_mJ_per_K2_per_mol_of_atoms": 1.17, "density_g_per_cm3": 6.62, "volume_Å3_per_atom": 19.99, "magnetic_order": "none", "formation_energy_with_spin_orbit_eV_per_atom": -0.824, "band_gap_with_spin_orbit_eV": 0.0, "states_at_fermi_level_with_spin_orbit_per_eV_per_atom": 0.5, "dimensions_of_bonding": 3, "is_polar": false, "nearest_neighbours_Å": {"Pd–Al": 2.52, "Pt–Al": 2.52, "Sr–Pd": 3.31}, "neighbours": {"Sr": "6 Pd (2 at 3.31 and 4 at 3.41 Å), 2 Pt at 3.31 Å and 9 Al (4 at 3.39, 4 at 3.42 and 1 at 3.63 Å)", "Pd1": "4 Al at 2.52 Å, 4 Pt at 3.15 Å and 4 Sr at 3.31 Å", "Pd2": "5 Al (4 at 2.57 and 1 at 2.58 Å) and 4 Sr at 3.41 Å", "Pt": "4 Al at 2.52 Å, 4 Pd at 3.15 Å and 4 Sr at 3.31 Å", "Al1 and Al2": "4 Pd at 2.57 Å, 4 Al at 3.15 Å and 4 Sr at 3.42 Å", "Al3": "3 Pd (2 at 2.52 and 1 at 2.58 Å), 2 Pt at 2.52 Å and 5 Sr (4 at 3.39 and 1 at 3.63 Å)"}, "lowest_mixture_of_other_formulas": [{"formula": "SrPd3Al2", "space_group": "P6/mmm", "share_of_atoms": 0.6, "formation_energy_eV_per_atom": -0.858, "structure_is_by_analogy": true}, {"formula": "SrPtAl2", "space_group": "Cmcm", "share_of_atoms": 0.4, "formation_energy_eV_per_atom": -0.888, "structure_is_by_analogy": true}], "energy_above_that_mixture_meV_per_atom": 37}, "notes_on_the_results": {"notes": ["The formation energy is relative to fcc Sr (ferromagnetic in r²SCAN, unlike the real metal; the moments lower that metal by about 8 meV per Sr atom), fcc Pd (ferromagnetic in r²SCAN, unlike the real metal; the moments lower that metal by about 10 meV per Pd atom), fcc Pt and fcc Al.", "No lower state came from starting with parallel spins."]}, "run_times": {"relaxation_and_ground_state": ["The learned potential PET-MAD, first guess at the structure, which DFT may not use (10 atoms): 13 s on 4 vCPUs (AMD EPYC).", "r²SCAN single point, 5 runs (10 atoms): from 16 s (192 k-points, light settings) to 29 s (432 k-points) on 4 vCPUs (AMD EPYC), summing to 1.9 min.", "r²SCAN relaxation, 2 runs (10 atoms): 12 s (196 k-points, 6 steps) and 16 s (432 k-points, 5 steps) on 16 vCPUs (AMD EPYC).", "r²SCAN single point with band energies (10 atoms, 256 k-points, bands at 115 k-points): 13 s on 16 vCPUs (AMD EPYC).", "r²SCAN single point with density of states (10 atoms, 147 k-points, 1,176-point k-mesh for the density of states): 11 s on 16 vCPUs (AMD EPYC).", "r²SCAN+SOC single point with density of states (10 atoms, 147 k-points, 1,176-point k-mesh for the density of states): 23 s on 16 vCPUs (AMD EPYC).", "Together these used 29 vCPU-minutes."]}}